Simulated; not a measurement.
{"material": "amorphous SiO₂/largely crystalline HfO₂ with an oxide layer of 50% Dy and 50% La", "family": "dipole layers between amorphous silica and largely crystalline hafnia", "design": {"dopant": "La", "codopant": "Dy", "share": 50}, "added_cations_1e14_per_cm2": {"Dy": 3.63, "La": 3.63}, "method": "Learned potentials made this structure. NEP89 quenched the two films, and PET-MAD relaxed them, and then, with every mass set to 25 u, melted the middle of the stack at 5000 K, held it at 3200 K for 4.5 ps, cooled it to 1400 K in 9 ps and then to 100 K, and relaxed it. r²SCAN in our DFT code at 500 eV (PAW, Γ point, dipole correction) then relaxed it for up to 12 steps, towards 0.12 eV/Å. Atoms tagged 0 stayed where the potentials put them, and those tagged 2 moved as one body. The undoped stacks' and crystalline oxides' values were calculated beforehand in our DFT code, with the same PAW files. A threshold shift is the vacuum step of a blank, which is the same stack with a layer of HfO₂, less this stack's. The learned potential is poor for open 4f shells, so it melted Y in place of Dy, and only the DFT relaxation tells the two apart. There Dy is trivalent, with its 4f electrons held in the core, so their levels are left out of the gap.", "check_against_measurements": "This method missed its check: for six elements, differences between mean shifts were 0.32 V off, where 0.25 was allowed and predicting no change gives 0.44. That supports a large change's direction, and not its size. The other quantities are unchecked. Measured with Dy alone, in other stacks: about −0.25 V from a 1 nm cap, of which an unknown share reached the interface (Van Elshocht et al., Journal of Vacuum Science and Technology B 27, 209, 2009).", "limits": "There is no silicon channel, gate metal or fixed charge, and the layer was put at the interface by hand. The potentials have no explicit long-range electrostatics. PET-MAD's energies favour large dipoles more than r²SCAN's do, so it probably exaggerates differences between layers. The slab's free faces can set its gap. The melt's height is fixed by an assumed volume for each oxide, which the added thickness mostly repeats.", "note": "This is one small glass. Its step scatters from glass to glass by 0.6 to 1.2 V, depending on the layer, so only the mean of many is a prediction. A state's shares are as our DFT code divides it among the atoms, and another division would give other shares.", "caution": "Some of these results are doubtful; see the notes after them.", "zero_of_the_shifts": "The blank only adds HfO₂ to HfO₂, which should shift nothing, yet its vacuum step lies 0.26 ± 0.05 V from that of the stack with no layer, for an unknown cause. So the zero of these shifts is unsure by about that much, and those from the blank were mostly more negative than the measured ones.", "threshold_shift_of_all_cells_V": {"mean": -0.479, "standard_error": 0.073, "cells": 128, "mean_from_the_stack_with_no_layer": -0.215}, "r2SCAN": {"vacuum_step_hafnia_less_silica_eV": -0.991, "slab_gap_eV": 4.093, "highest_filled_state_shares": {"O": 0.95, "Si": 0.0, "Hf": 0.04, "La": 0.0, "Dy": 0.01}, "lowest_empty_state_shares": {"O": 0.35, "Si": 0.01, "Hf": 0.34, "La": 0.29, "Dy": 0.01}, "threshold_shift_V": -0.617, "largest_force_left_eV_per_angstrom": 0.066, "dopants": {"Dy": {"effective_coordination_number": 5.2, "oxygen_bond_angstrom": 2.257, "share_of_its_oxygens_on_Si": 0.53, "share_of_its_oxygens_on_Hf": 0.42}, "La": {"effective_coordination_number": 5.85, "oxygen_bond_angstrom": 2.446, "share_of_its_oxygens_on_Si": 0.4, "share_of_its_oxygens_on_Hf": 0.55}}, "Si_O_Si_bridges": 41, "oxygens_on_one_Si": 14, "O_O_bonds": 0}, "structure_from_the_learned_potentials": {"cell_angstrom": [10.5, 10.5, 29.0], "elements": "O O O Si O Si O Si O O O Si Si O Si O Si O O Si O O O Si Si O O O Si Si O Si O Si O Si O Si O Si O O Si O Si O O O O Si O O O O O O O O O O Si O Si O Si O O O O O Si O Hf Hf O Hf O O O O O O Hf O Hf Hf O Hf O Hf O O O O O Hf Hf Hf O O Hf O Hf O O O O Hf Hf O O O Hf O O O Hf O O Hf O O O Hf O O O O O O Hf O Hf O O O Hf O O Hf O O Hf O O O O La La Dy O O O Dy Dy O O O O O Dy La La O", "tags": "11101001101000111110100100000011100101010110010010110101001111001000111022211212212212111122111211121212112121212212112221222121211121221212122111111111111111111111", "positions_angstrom": [[2.58, 5.769, 9.837], [3.327, 1.064, 11.931], [4.82, 0.402, 9.809], [3.048, 6.274, 8.382], [5.816, 5.666, 9.664], [3.704, 4.766, 5.916], [3.866, 1.414, 7.427], [3.61, 10.474, 10.753], [9.244, 9.32, 12.339], [5.513, 8.206, 5.302], [4.689, 6.69, 11.73], [8.765, 9.824, 6.234], [5.03, 0.634, 8.244], [2.208, 0.648, 5.478], [0.154, 9.57, 11.671], [4.023, 9.173, 11.6], [5.628, 7.107, 8.942], [6.874, 0.762, 14.1], [8.332, 1.606, 9.833], [8.962, 6.721, 6.426], [3.822, 3.958, 15.777], [8.94, 5.704, 7.705], [10.147, 10.12, 5.39], [1.016, 7.268, 13.361], [7.987, 1.631, 8.221], [7.657, 6.452, 5.455], [0.04, 3.918, 8.862], [5.44, 9.821, 7.352], [5.764, 9.775, 5.745], [8.961, 4.293, 8.502], [0.785, 0.585, 12.003], [5.318, 8.192, 11.538], [0.521, 1.412, 9.097], [3.611, 1.467, 5.826], [2.461, 5.691, 5.313], [4.965, 2.793, 15.687], [8.666, 0.412, 7.424], [8.312, 2.852, 10.876], [1.766, 6.825, 7.56], [0.973, 10.341, 9.025], [6.324, 6.992, 7.499], [8.119, 4.177, 9.912], [1.881, 1.781, 12.102], [6.371, 1.542, 8.294], [6.106, 6.777, 5.894], [7.454, 2.723, 12.233], [8.414, 3.063, 7.572], [5.112, 5.533, 5.49], [2.426, 10.24, 9.716], [1.471, 6.856, 5.951], [6.091, 8.201, 10.082], [6.203, 8.605, 12.785], [4.819, 0.511, 5.15], [0.063, 6.069, 12.751], [8.879, 8.308, 6.83], [4.774, 4.202, 11.676], [3.632, 4.993, 7.537], [3.628, 3.132, 5.504], [1.233, 8.433, 12.206], [0.03, 9.489, 10.023], [7.287, 2.295, 13.85], [7.123, 5.705, 12.058], [1.202, 9.896, 5.896], [1.726, 8.403, 5.417], [5.754, 5.408, 11.299], [1.096, 9.805, 7.501], [4.09, 7.516, 8.58], [7.354, 10.024, 5.418], [9.923, 2.964, 11.271], [1.848, 2.891, 10.817], [0.469, 2.791, 9.939], [10.402, 6.494, 5.684], [4.231, 9.389, 23.416], [9.488, 9.384, 23.428], [5.378, 0.636, 23.85], [5.789, 0.591, 18.278], [9.651, 5.807, 18.05], [0.451, 2.384, 22.032], [9.994, 2.722, 18.731], [5.703, 5.888, 22.031], [5.374, 4.139, 23.845], [7.029, 7.611, 20.231], [4.227, 5.886, 23.416], [8.234, 2.384, 21.845], [8.351, 9.255, 19.784], [1.569, 0.636, 22.314], [7.294, 9.389, 18.116], [8.709, 6.941, 16.434], [5.207, 2.211, 17.19], [0.744, 7.255, 18.433], [0.454, 9.386, 22.033], [8.229, 5.888, 21.844], [4.395, 4.047, 19.595], [7.218, 6.541, 17.743], [2.175, 2.102, 17.91], [1.564, 7.635, 22.31], [8.195, 6.069, 19.591], [3.117, 2.583, 19.68], [0.551, 3.676, 15.644], [2.938, 0.641, 23.789], [3.0, 9.615, 19.689], [0.131, 7.63, 23.843], [3.256, 5.66, 19.663], [5.373, 7.636, 23.847], [0.028, 0.623, 16.535], [2.087, 7.651, 20.048], [8.192, 0.636, 23.807], [1.006, 9.268, 16.032], [4.228, 2.386, 23.418], [6.977, 0.606, 20.173], [2.976, 5.883, 21.827], [1.763, 0.744, 20.212], [1.565, 4.134, 22.311], [2.982, 9.397, 21.828], [1.874, 4.111, 20.282], [5.709, 9.389, 22.036], [8.328, 2.173, 19.7], [8.94, 5.49, 15.121], [2.934, 4.137, 23.784], [9.486, 2.382, 23.428], [0.449, 5.883, 22.028], [4.649, 9.171, 18.7], [8.188, 7.637, 23.801], [6.819, 4.137, 22.327], [0.13, 4.133, 23.846], [4.411, 6.537, 18.193], [2.981, 2.384, 21.827], [9.846, 8.433, 17.176], [2.934, 7.638, 23.779], [9.622, 7.654, 19.799], [5.653, 7.97, 17.422], [4.67, 7.67, 15.75], [9.483, 5.882, 23.427], [7.652, 4.131, 19.925], [8.188, 4.135, 23.801], [8.238, 9.394, 21.846], [0.575, 0.993, 18.484], [0.135, 0.633, 23.848], [4.252, 0.886, 19.618], [6.823, 0.637, 22.331], [5.693, 10.091, 16.47], [5.708, 2.386, 22.037], [6.818, 7.637, 22.328], [0.178, 8.055, 14.556], [7.629, 8.207, 15.376], [9.547, 0.367, 19.691], [8.775, 2.546, 14.484], [4.66, 9.866, 14.416], [8.233, 7.421, 13.091], [3.243, 6.058, 16.219], [1.926, 5.638, 18.195], [4.199, 1.64, 14.843], [1.784, 7.587, 16.679], [2.144, 2.128, 15.605], [10.24, 4.068, 13.702], [7.651, 1.662, 17.84], [1.67, 2.763, 13.356], [2.344, 10.327, 15.112], [1.539, 9.578, 18.236], [6.32, 3.232, 14.829], [2.9, 5.185, 11.795], [9.112, 3.607, 16.744], [8.09, 10.42, 15.962], [2.383, 6.489, 13.775]]}, "structure_after_r2SCAN": {"cell_angstrom": [10.5, 10.5, 29.0], "elements": "O O O Si O Si O Si O O O Si Si O Si O Si O O Si O O O Si Si O O O Si Si O Si O Si O Si O Si O Si O O Si O Si O O O O Si O O O O O O O O O O Si O Si O Si O O O O O Si O Hf Hf O Hf O O O O O O Hf O Hf Hf O Hf O Hf O O O O O Hf Hf Hf O O Hf O Hf O O O O Hf Hf O O O Hf O O O Hf O O Hf O O O Hf O O O O O O Hf O Hf O O O Hf O O Hf O O Hf O O O O La La Dy O O O Dy Dy O O O O O Dy La La O", "tags": "11101001101000111110100100000011100101010110010010110101001111001000111022211212212212111122111211121212112121212212112221222121211121221212122111111111111111111111", "positions_angstrom": [[2.608, 5.76, 9.835], [3.446, 1.04, 11.853], [4.852, 0.326, 9.787], [3.048, 6.274, 8.382], [5.833, 5.628, 9.614], [3.704, 4.766, 5.916], [3.866, 1.414, 7.427], [3.651, 10.386, 10.726], [9.404, 9.475, 12.556], [5.513, 8.206, 5.302], [4.785, 6.64, 11.71], [8.765, 9.824, 6.234], [5.03, 0.634, 8.244], [2.208, 0.648, 5.478], [0.24, 9.692, 11.736], [4.098, 9.107, 11.581], [5.624, 7.078, 8.923], [7.122, 0.827, 13.88], [8.369, 1.615, 9.821], [8.962, 6.721, 6.426], [4.141, 4.017, 15.647], [8.94, 5.704, 7.705], [10.147, 10.12, 5.39], [1.167, 7.278, 13.216], [7.987, 1.631, 8.221], [7.657, 6.452, 5.455], [0.04, 3.918, 8.862], [5.44, 9.821, 7.352], [5.764, 9.775, 5.745], [8.961, 4.293, 8.502], [0.892, 0.709, 11.993], [5.401, 8.138, 11.488], [0.543, 1.395, 9.024], [3.611, 1.467, 5.826], [2.461, 5.691, 5.313], [5.267, 2.847, 15.64], [8.666, 0.412, 7.424], [8.405, 2.875, 10.837], [1.766, 6.825, 7.56], [0.977, 10.323, 9.031], [6.324, 6.992, 7.499], [8.155, 4.199, 9.91], [2.053, 1.842, 11.959], [6.371, 1.542, 8.294], [6.106, 6.777, 5.894], [7.547, 2.847, 12.177], [8.414, 3.063, 7.572], [5.112, 5.533, 5.49], [2.432, 10.186, 9.723], [1.471, 6.856, 5.951], [6.138, 8.169, 10.025], [6.377, 8.597, 12.644], [4.819, 0.511, 5.15], [0.206, 6.155, 12.508], [8.879, 8.308, 6.83], [4.886, 4.143, 11.635], [3.632, 4.993, 7.537], [3.628, 3.132, 5.504], [1.353, 8.561, 12.196], [0.016, 9.561, 10.094], [7.512, 2.368, 13.754], [7.211, 5.694, 11.968], [1.202, 9.896, 5.896], [1.726, 8.403, 5.417], [5.831, 5.364, 11.246], [1.096, 9.805, 7.501], [4.09, 7.516, 8.58], [7.354, 10.024, 5.418], [10.024, 2.961, 11.212], [1.97, 2.854, 10.619], [0.533, 2.77, 9.861], [10.402, 6.494, 5.684], [4.926, 9.411, 23.024], [10.183, 9.406, 23.036], [6.072, 0.658, 23.458], [6.369, 0.566, 18.008], [10.275, 5.866, 17.66], [1.146, 2.406, 21.639], [10.536, 2.773, 18.361], [6.398, 5.91, 21.639], [6.069, 4.16, 23.453], [7.697, 7.656, 19.848], [4.922, 5.907, 23.023], [8.928, 2.406, 21.453], [9.04, 9.25, 19.353], [2.264, 0.658, 21.921], [7.866, 9.451, 17.767], [9.383, 7.037, 16.103], [5.556, 2.268, 17.137], [1.356, 7.262, 18.15], [1.149, 9.407, 21.641], [8.924, 5.909, 21.452], [5.105, 4.116, 19.255], [7.868, 6.572, 17.413], [2.738, 2.179, 17.56], [2.258, 7.656, 21.917], [8.83, 6.099, 19.228], [3.856, 2.617, 19.244], [0.796, 3.72, 15.373], [3.632, 0.662, 23.396], [3.628, 9.644, 19.313], [0.826, 7.652, 23.451], [3.943, 5.693, 19.293], [6.068, 7.658, 23.454], [0.544, 0.723, 16.247], [2.74, 7.69, 19.686], [8.887, 0.658, 23.414], [1.448, 9.354, 15.816], [4.923, 2.407, 23.026], [7.614, 0.597, 19.81], [3.671, 5.904, 21.434], [2.401, 0.781, 19.83], [2.26, 4.156, 21.918], [3.677, 9.418, 21.436], [2.586, 4.109, 19.876], [6.404, 9.41, 21.644], [8.922, 2.175, 19.349], [9.231, 5.535, 14.799], [3.629, 4.159, 23.392], [10.18, 2.403, 23.036], [1.144, 5.905, 21.636], [5.255, 9.172, 18.319], [8.883, 7.658, 23.409], [7.514, 4.158, 21.935], [0.825, 4.154, 23.453], [5.051, 6.566, 17.78], [3.676, 2.405, 21.435], [10.333, 8.593, 17.07], [3.629, 7.66, 23.386], [10.29, 7.622, 19.534], [6.297, 8.007, 16.98], [5.142, 7.775, 15.389], [10.178, 5.904, 23.035], [8.282, 4.152, 19.524], [8.882, 4.157, 23.409], [8.932, 9.415, 21.453], [1.169, 1.088, 18.182], [0.83, 0.655, 23.456], [4.879, 0.851, 19.379], [7.518, 0.659, 21.938], [6.228, 10.174, 16.163], [6.403, 2.408, 21.645], [7.513, 7.659, 21.936], [0.361, 7.949, 14.522], [7.998, 8.186, 15.252], [10.162, 0.418, 19.374], [9.042, 2.55, 14.303], [4.994, 9.983, 14.216], [8.367, 7.371, 12.953], [3.747, 6.165, 15.915], [2.563, 5.693, 17.868], [4.525, 1.717, 14.76], [2.218, 7.617, 16.34], [2.421, 2.214, 15.334], [10.439, 4.13, 13.488], [8.158, 1.715, 17.478], [1.98, 2.966, 13.106], [2.646, 10.387, 14.715], [2.178, 9.669, 17.833], [6.643, 3.29, 14.811], [2.987, 5.08, 11.761], [9.366, 3.706, 16.517], [8.572, 10.484, 15.555], [2.523, 6.468, 13.587]]}, "notes_on_the_results": {"known_limit": "Where our DFT code holds a lanthanide's 4f shell in the core, it uses pslibrary's PAW files with an added f projector. That projector was set by agreement with VASP, so a repeat in VASP isn't wholly independent. "}, "run_times": ["melt and quench of 2 cells with the learned potential PET-MAD, 64 runs (164 atoms): 2,774 to 5,912 s each on 4 vCPUs (AMD EPYC, Intel Xeon).", "r²SCAN relaxation in our DFT code, 128 runs (164 atoms): 111 to 2,070 s each on 16 vCPUs (AMD EPYC, Intel Xeon).", "HSE06 single point in our DFT code, 4 runs (164 atoms): 469 to 1,177 s each on 16 vCPUs (AMD EPYC, Intel Xeon)."]}